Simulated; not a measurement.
{"formula": "RbF2", "space_group": "I4/mmm", "property": "band gap", "method": {"name": "HSE06, without phonons or spin–orbit coupling", "program": "dft", "known_error": "We have no test on such magnets, and in our tests on 44 magnetic insulators of 3d metals HSE06 missed the measured gap by 0.7 eV on average."}, "notes": ["Whether the gap is direct is judged in the zone of the magnetic cell, which is twice as large as the crystal's primitive cell and folds its bands.", "The remaining notes are on the crystal's structure and ground state.", "r²SCAN can choose the wrong magnetic order, or give one to a crystal that really has none."], "caution": "The crystal's structure or ground state is in some doubt; see the notes after the results.", "values": {"band_gap_eV": 4.4, "gap_type": "direct", "least_direct_gap_eV": 4.4, "sizes_of_the_largest_moments_within_atomic_spheres_μB": {"F": 0.48}}, "structure": {"cell": {"a": 3.888, "c": 7.641}, "sites": [["Rb", "2a", 0, 0, 0], ["F", "4e", 0, 0, 0.3724]], "relaxed_in": "r²SCAN", "starting_structure": "a calculated one from the Alexandria database"}, "ground_state": {"method": "r²SCAN", "program": "dft", "energy_above_hull_meV_per_atom": 0, "band_gap_eV": 2.44, "magnetic_order": "antiferromagnetic", "kind_of_order_is_decided_in_this_method": false}, "notes_on_the_results": {"notes": ["The remaining notes are on the crystal's structure and ground state.", "The magnetic order is undecided, since the lowest states are too close to rank with confidence.", "The gap depends on the order: in r²SCAN and on the same k-points, another state, with a net moment of 1.0 μB per formula unit, has a gap that is 0.14 eV narrower."]}, "run_times": {"this_property": ["HSE06 single point with band energies (6 atoms, 64 k-points, bands at 3 k-points, spin-polarised): 13 s on 16 vCPUs (Intel Xeon)."]}}